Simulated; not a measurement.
{"step": "CCHCHCHCHO* → CCHCHCHCO* + H*", "face": "Ni(111)", "about": "Part of a network of reactions for the thermal atomic layer deposition of Ni on itself. The slab was cut from the crystal at rev-vdW-DF2's lattice (a = 3.497 Å), and is 6.1 Å thick, with its lowest 50% of atoms held. It's a magnet in rev-vdW-DF2, with up to 0.7 μB on an atom, and the learned potentials that proposed its structures take no spin. In rev-vdW-DF2's tests of this slab with Cl, CO and an adatom, a finer k-mesh than the energies' moved an energy of adsorption by up to 0.01 eV (0.8%), a wider cell (where the site was the same) by 0.007 eV (0.4%), and more held layers by 0.01 eV (0.6%), where the percentages are of those energies' mean size. r²SCAN+rVV10 makes the clean slab a stronger magnet than rev-vdW-DF2 does (0.81 μB an atom against 0.65), and can stand apart on it: counted from CH₄ and H₂, it puts a C atom 0.48 eV higher, against at most 0.13 on the pure metals without spin.", "method": "Plane-wave PAW DFT in our DFT code. rev-vdW-DF2 made the structures and vibrations, from starts that learned potentials proposed, and r²SCAN+rVV10, optB88-vdW and RPBE are single points on those structures. optB88-vdW is close kin to rev-vdW-DF2, so their agreement shows little, and RPBE has no dispersion, so it binds large fragments too weakly. A star marks what is adsorbed. Each fragment is alone in its cell on a clean face, where a film that grows is crowded and rough. Energies are electronic, with no zero-point energy unless they say so. The slab is Ni64, with its lowest 32 atoms held, in a cell of 0.85 nm² by 22.5 Å, with a dipole correction. Its k-mesh is 2×2 shifted for structures and 3×3 shifted for energies, which are extrapolated from a Gaussian smearing of 0.2 eV. Each energy had a search for lower electronic states. rev-vdW-DF2's also tested for a magnet, and the other methods have spin only where it found one. Wavenumbers are with the slab held still, so by the reduced mass the stretch of a bond to one of its atoms is too low, by up to about half where that atom is much the lighter. Reactants and products are each at their lowest found, and apart, from runs that aren't among those timed here. Atoms count as bonded within 1.22 times the sum of their covalent radii plus 0.1 Å, and hollows of different stacking aren't told apart.", "search": "The learned potential PET-MAD began 18 scans and 40 guesses with the bonds half made, and refined the lowest, which it also tried at 24 other places. Another learned potential climbed from 32 copies of the lowest tops. DFT tried 3 of the lowest paths, and a lower one may exist. Moves between sites and conformers are taken to be faster than the step. One calculator jumped between all these structures, which is the likely cause of any warning on its trajectory's energy.", "known_errors": ["Against 15 barriers of small molecules on Ru, Rh, Ir and NiAl, derived from measurements (three are those of functionals that match molecular beams, one of them RPBE), the mean absolute error was 0.41 eV (46% of the mean size) in rev-vdW-DF2, 0.50 (55%) in r²SCAN+rVV10, 0.35 (39%) in optB88-vdW and 0.16 (18%) in RPBE. On average rev-vdW-DF2 put the 7 from the gas 0.56 eV (77%) too low, the 5 splittings on the surface 0.29 eV (31%) too low and the 3 recombinations 0.28 eV (22%) too high. In rev-vdW-DF2, 29 differences between them of over 0.2 eV (0.87 on average) were 58% off, and 86% had the right sign. So rev-vdW-DF2 missed our pass mark (0.2 eV and 25%, with differences under 50% off and 85% right in sign). RPBE met it. Trends between faces are barely tested. No measured case had a halogen, a precursor or a large ligand, or was on Mo or a silicide.", "A random 162 steps were searched again on PET-MAD alone, about three times as hard and from another seed. In rev-vdW-DF2 its top was over 0.1 eV lower (about 14% of a typical barrier) in 24, and that much higher in 11. Only 10 of the lower ones were converged saddles that lead to the products, and those were at most 0.5 eV lower.", "As a test of the program alone, VASP made r²SCAN+rVV10 single points on the same structures for 1099 steps of smaller fragments without spin. Its barriers differed from our DFT code's by a mean 0.004 eV (0.6% of their mean size), and by at most 0.03."], "outcome": "The top is a saddle that was converged on DFT's forces, with a negative curvature along its mode. DFT relaxations from its two sides gave the structures before and after it. Those could stop at 0.05 eV/Å, so either may be a shelf and no true minimum.", "top_above_the_reactants_eV": {"rev-vdW-DF2": 0.63, "r²SCAN+rVV10": 0.67, "optB88-vdW": 0.71, "RPBE": 0.63, "range": "0.08 eV, 12% of their mean size (0.08 eV without RPBE)"}, "reaction_energy_eV": {"rev-vdW-DF2": -0.3, "r²SCAN+rVV10": -0.2, "optB88-vdW": -0.2, "RPBE": -0.3, "range": "0.10 eV, 40% of their mean size (0.10 eV without RPBE)", "signs": "agree"}, "rates": {"about": "By transition-state theory, at kT/h over the highest in free energy of the top and the two sides, with no tunnelling, diffusion or count of equivalent paths. Where two fragments meet, a constant is per site, and is to be multiplied by both coverages. The adsorbate's atoms vibrate harmonically on a rigid slab, with imaginary modes and those under 50 cm⁻¹ raised to that, which understates the entropy of what is loosely bound.", "°C": [200, 300, 400], "forward": {"rev-vdW-DF2_zero_point_change_to_the_top_eV": -0.16, "rev-vdW-DF2_prefactor_over_the_top_at_300_°C_per_s": "1.4e+13", "log10_rate_constant_per_s": {"rev-vdW-DF2": [8.1, 9.0, 9.7], "r²SCAN+rVV10": [7.6, 8.7, 9.4], "optB88-vdW": [7.2, 8.3, 9.1], "RPBE": [8.0, 9.0, 9.7], "range": [0.9, 0.7, 0.6], "range_without_RPBE": [0.9, 0.7, 0.6]}}, "backward": {"rev-vdW-DF2_zero_point_change_to_the_top_eV": -0.03, "rev-vdW-DF2_prefactor_over_the_top_at_300_°C_per_s": "1.2e+13", "log10_rate_constant_per_s": {"rev-vdW-DF2": [3.5, 5.2, 6.4], "r²SCAN+rVV10": [4.1, 5.8, 6.9], "optB88-vdW": [3.6, 5.3, 6.5], "RPBE": [3.4, 5.1, 6.4], "range": [0.7, 0.7, 0.5], "range_without_RPBE": [0.6, 0.6, 0.5]}}}, "in_rev-vdW-DF2": {"apart": {"CCHCHCHCHO*": "C to 3 Ni; C to 1 Ni (×4); O to 2 Ni", "CCHCHCHCO*": "C to 3 Ni (×2); C to 1 Ni (×2); C to 2 Ni; O to 1 Ni", "H*": "H to 3 Ni"}, "along_the_path": {"before": {"eV_against_the_top_on_the_structures_mesh": -0.55, "parting_C8–H9_Å": 1.11, "bonded": "C to 3 Ni; C to 1 Ni (×4); O to 1 Ni"}, "top": {"eV_against_the_top_on_the_structures_mesh": 0.0, "parting_C8–H9_Å": 1.7, "bonded": "C to 3 Ni (×2); C to 1 Ni (×3); H to 1 Ni; O to 1 Ni"}, "after": {"eV_against_the_top_on_the_structures_mesh": -0.48, "parting_C8–H9_Å": 2.73, "bonded": "C to 3 Ni (×2); C to 1 Ni (×3); H to 3 Ni; O to 1 Ni"}}, "at_the_top": {"bonds_to_the_slab_Å": {"C1–Ni(s)": [1.83, 1.84, 1.93], "C2–Ni(s)": [2.11], "C4–Ni(s)": [2.26], "C6–Ni(s)": [1.99], "C8–Ni(s)": [1.91, 2.19, 2.32], "H9–Ni(s)": [1.52], "O10–Ni(s)": [1.98]}, "own_bonds_Å": {"C1–C2": 1.41, "C2–C4": 1.45, "C4–C6": 1.43, "C6–C8": 1.46, "C8–O10": 1.28}, "bader_charge_e": -0.98, "bader_charges_e": {"C1": -0.43, "C2": -0.07, "C4": -0.07, "C6": -0.1, "C8": 0.59, "O10": -1.05}, "work_function_eV": {"clean": 5.33, "with_it": 4.76}, "d_band_centre_of_the_bonded_atoms_when_clean_eV": -1.46, "moment_of_the_cell_μB": {"clean": 41.45, "with_it": 38.94}, "largest_move_of_a_slab_atom_Å": 0.12, "wavenumbers_cm-1": "781i 136 151 199 240 284 309 405 413 443 465 497 532 634 710 748 783 857 955 1010 1155 1187 1204 1342 1363 1390 1770 3015 3023 3032", "structure_Å": "C1 0.00 0.00 1.22; C2 -0.23 -1.06 2.12; H3 0.57 -1.42 2.78; C4 -1.51 -1.72 2.16; H5 -1.51 -2.77 2.51; C6 -2.79 -1.11 2.01; H7 -2.97 -0.04 2.21; C8 -3.89 -2.00 1.64; H9 -5.36 -1.17 1.53; O10 -3.95 -3.23 1.99; Ni(s) -1.19 0.71 0.01; Ni(s) 0.08 -1.56 0.09; Ni(s) 1.29 0.67 0.11; Ni(s) -2.40 -1.50 0.10; Ni(s) -3.69 -3.70 0.08; Ni(s) -4.91 -1.47 0.12"}}, "run_times": ["a search for a fragment's poses with the learned potential PET-MAD (74 atoms): 570 s on 16 vCPUs (AMD EPYC).", "a search for a step's saddles with the learned potential PET-MAD (74 atoms): 1,221 s on 16 vCPUs (AMD EPYC).", "rev-vdW-DF2 search for a saddle and its ends in our DFT code, with the learned potential PET-MAD choosing the steps (74 atoms): 1,367 s on 16 vCPUs (Intel Xeon).", "rev-vdW-DF2 relaxation of a slab in our DFT code (64 atoms): 78 s on 16 vCPUs (AMD EPYC).", "rev-vdW-DF2 single point on a slab in our DFT code, with a search for lower electronic states, 3 runs (64 to 74 atoms): 140 to 168 s each on 16 vCPUs (AMD EPYC, Intel Xeon).", "r²SCAN+rVV10 single point on a slab in our DFT code, with a search for lower electronic states, 2 runs (64 to 74 atoms): 486 to 550 s each on 16 vCPUs (Intel Xeon).", "optB88-vdW single point on a slab in our DFT code, with a search for lower electronic states, 2 runs (64 to 74 atoms): 158 to 232 s each on 16 vCPUs (AMD EPYC).", "RPBE single point on a slab in our DFT code, with a search for lower electronic states, 2 runs (64 to 74 atoms): 193 to 316 s each on 16 vCPUs (Intel Xeon).", "searches for saddles and their ends with a learned potential, and not DFT (74 atoms): 12 s on one shared H100.", "rev-vdW-DF2 force constants of an adsorbate by finite differences in our DFT code, 2 runs (74 atoms): 587 to 722 s each on 16 vCPUs (AMD EPYC, Intel Xeon)."]}